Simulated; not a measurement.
{"formula": "AgMg2AlS4", "space_group": "I-42m", "property": "Seebeck coefficient against doping and temperature", "of": {"carriers": "holes"}, "method": {"name": "Boltzmann equation at a constant relaxation time, on HSE06's bands with spin–orbit coupling, as our own script fitted them to its levels and r²SCAN's", "program": "The DFT code and BoltzTraP2 26.3.1"}, "notes": ["BoltzTraP2 interpolated the bands from 139 k-points that symmetry leaves distinct, and misses further points near the edges by about 1 meV.", "Each mass is that of one parabolic band with as many holes and the same conductivity or Seebeck coefficient.", "The values without an axis are for grains of all orientations side by side.", "While one sign of carrier conducts, the coefficient depends on how the relaxation time changes with energy, and not on its length. The second set of values has scattering in proportion to the density of states, which in doped crystals missed measurements by more, nearly always falling short, and sometimes had the wrong sign.", "Doping only moves the Fermi level in the static crystal's bands, which is crude at 10²¹ per cm³. Phonon drag and polarons are left out, and whether the crystal can be so doped or so heated isn't calculated.", "The remaining notes are on the crystal's structure and ground state.", "r²SCAN puts Cu's and Ag's filled d levels too high, so such a compound's gap is typically 0.6 to 1.1 eV too narrow, and can close."], "caution": "Some of these results are doubtful; see the notes after them.", "values": {"net_doping_per_cm3": [1e+18, 1e+19, 1e+20, 1e+21], "seebeck_coefficient_microvolt_per_K": {"300 K": [701, 503, 308, 134], "600 K": [780, 582, 384, 190], "900 K": [816, 618, 420, 223]}, "seebeck_coefficient_with_scattering_by_density_of_states_microvolt_per_K": {"300 K": [618, 421, 231, 86], "600 K": [734, 536, 339, 160], "900 K": [796, 597, 400, 212]}, "seebeck_coefficient_by_axis_microvolt_per_K": {"a": {"300 K": [707, 509, 314, 138], "600 K": [783, 585, 387, 192], "900 K": [819, 620, 422, 225]}, "c": {"300 K": [669, 471, 276, 104], "600 K": [757, 558, 361, 172], "900 K": [796, 597, 399, 204]}}, "conductivity_over_relaxation_time_1e18_per_ohm_m_s": {"300 K": [0.012, 0.12, 1.2, 10], "600 K": [0.0092, 0.092, 0.92, 8.4], "900 K": [0.0076, 0.076, 0.76, 7.1]}, "conductivity_over_relaxation_time_by_axis_1e18_per_ohm_m_s": {"a": {"300 K": [0.016, 0.16, 1.5, 14], "600 K": [0.012, 0.12, 1.2, 11], "900 K": [0.01, 0.1, 1.0, 9.6]}, "c": {"300 K": [0.0054, 0.054, 0.51, 3.6], "600 K": [0.0032, 0.032, 0.32, 2.7], "900 K": [0.0024, 0.024, 0.24, 2.2]}}, "fermi_level_below_the_valence_band_top_eV": {"300 K": [-0.14, -0.08, -0.02, 0.06], "600 K": [-0.35, -0.23, -0.11, 0.02], "900 K": [-0.58, -0.4, -0.22, -0.03]}, "conductivity_mass_in_electron_masses": {"300 K": [2.3, 2.3, 2.4, 2.7], "600 K": [3.0, 3.1, 3.1, 3.3], "900 K": [3.7, 3.7, 3.7, 3.9]}, "seebeck_mass_in_electron_masses": {"300 K": [5.0, 5.0, 5.1, 5.2], "600 K": [4.6, 4.6, 4.6, 4.4], "900 K": [4.1, 4.1, 4.0, 3.9]}, "highest_power_factor_over_relaxation_time_1e10_W_per_m_K2_s": {"300 K": 19, "600 K": 30, "900 K": 35}, "doping_at_that_power_factor_per_cm3": {"300 K": 7e+20, "600 K": 1e+21, "900 K": 1e+21}, "seebeck_coefficient_at_that_power_factor_microvolt_per_K": {"300 K": 155, "600 K": 190, "900 K": 223}, "gap_of_these_bands_eV": 3.52}, "structure": {"cell": {"a": 5.718, "c": 10.754}, "sites": [["Ag", "2a", 0, 0, 0], ["Mg", "4d", 0, 0.5, 0.25], ["Al", "2b", 0, 0, 0.5], ["S", "8i", 0.2264, 0.2264, 0.3772]], "relaxed_in": "r²SCAN", "starting_structure": "a calculated one, made by putting other elements into a structure from the Materials Project or the Crystallography Open Database and relaxing it with the learned potential PET-OMat"}, "ground_state": {"method": "r²SCAN", "program": "dft", "energy_above_hull_meV_per_atom": 9, "magnetic_order": "none"}, "notes_on_the_results": {"notes": ["The bands are r²SCAN's, corrected by a fit to HSE06's own levels at 55 k-points. Near the edges the fit misses a point that is left out of it by about 2 meV, on average.", "The bands have a gap of 3.52 eV, against a gap of 2.93 eV in r²SCAN with spin–orbit coupling.", "Within 0.3 eV of their top, the valence bands have maxima at a point near k = (0.61, 0, 0) (4 valleys). Here k is in the reciprocal axes of the conventional cell. Valleys with a barrier of under 15 meV between them count as one.", "The highest power factor is sought among the dopings of 10¹⁷ to 10²¹ per cm³ that give the coefficient the carriers' own sign, and leave the Fermi level within 0.5 eV of the gap. At 600 and 900 K it is still rising at one of those limits."], "on_the_method": {"known_error": "In our only tests with gaps over 1 eV in r²SCAN, on three oxides and TiCoSb, whose gaps reach 2.2 eV, it fell short of all 14 measured coefficients, typically by a third."}}, "run_times": {"this_property": ["r²SCAN+SOC single point with band energies, 3 runs (8 atoms, 75 k-points): from 9 s (bands at 30 k-points) to 27 s (bands at 133 k-points) on 16 vCPUs (AMD EPYC), summing to 46 s.", "r²SCAN+SOC single point with band energies, 2 runs (8 atoms, 75 k-points): 14 s (bands at 4 k-points) and 17 s (bands at 8 k-points) on 4 vCPUs (AMD EPYC).", "Gaussian-process model of a hybrid's correction to the bands, 3 runs: 1 s each on 4 vCPUs, summing to 3 s.", "HSE06+SOC single point with band energies, 2 runs (8 atoms, 32 k-points, light settings): 2.0 min (bands at 20 k-points) and 2.5 min (bands at 27 k-points) on 16 vCPUs (AMD EPYC).", "BoltzTraP2, band interpolation and Boltzmann transport (8 atoms, 12 bands, 139 irreducible k-points): 6 s on 4 vCPUs (AMD EPYC).", "BoltzTraP2, band interpolation and search for valleys (8 atoms, 12 bands, 139 irreducible k-points): 3 s on 4 vCPUs (AMD EPYC).", "Together these used 88 vCPU-minutes."]}}